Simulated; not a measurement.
{"formula": "Na2MgAlF7", "space_group": "Imma", "property": "effective masses", "method": {"name": "r²SCAN without spin–orbit coupling or phonons, as the bare bands' conductivity masses, averaged over each edge's carriers at 300 K", "program": "The DFT code and BoltzTraP2 26.3.1", "known_error": "We have no test on bands as narrow as its holes', whose masses depend strongly on the functional, and whose real carriers often hop as small polarons, while in our tests the electrons' masses of 12 semiconductors were 8% off HSE06's."}, "notes": ["A carrier's mass is the harmonic mean over directions.", "The distance to the next band is the least at one k-point, among the states within 0.1 eV of the edge.", "Values are capped at 50 mₑ. A heavier mass is only rough, and the interpolation's noise can make it far too light.", "Coordinates of k are in the reciprocal axes of the conventional cell.", "The remaining notes are on the crystal's structure and ground state.", "The gap of a halide in r²SCAN is typically 25 to 35% too narrow, by our tests."], "structure": {"cell": {"a": 7.027, "b": 9.977, "c": 7.299}, "sites": [["Na", "4a", 0, 0, 0], ["Na", "4c", 0.25, 0.25, 0.25], ["Mg", "4d", 0.25, 0.25, 0.75], ["Al", "4b", 0, 0, 0.5], ["F", "4e", 0, 0.25, 0.8638], ["F", "8h", 0, 0.0867, 0.2784], ["F", "16j", 0.186, 0.1125, 0.569]], "relaxed_in": "r²SCAN", "starting_structure": "a measured one from the Crystallography Open Database"}, "values": {"electron_mass_mₑ": 0.58, "electron_density_of_states_mass_mₑ": 0.58, "effective_density_of_conduction_states_at_300_K_per_cm3": 1.1e+19, "conduction_bottom_at": "Γ", "distance_to_the_next_conduction_band_eV": 3.57, "hole_mass_mₑ": 8.8, "hole_masses_by_direction_mₑ": {"along b": 5.5, "along a": 7.2, "along c": "over 50"}, "hole_density_of_states_mass_mₑ": 12, "effective_density_of_valence_states_at_300_K_per_cm3": 1.1e+21, "valence_top_at": "near k = (0.51, 0, 0)", "distance_to_the_next_valence_band_eV": 0.0}, "ground_state": {"method": "r²SCAN", "program": "dft", "energy_above_hull_meV_per_atom": 0, "magnetic_order": "none"}, "notes_on_the_results": {"notes": ["Holes, whose edge lies at a point near k = (0.51, 0, 0): 5.50 mₑ along b, 7.16 along a and 58 along c, with a harmonic mean of 8.85. Their density-of-states mass, with all bands and valleys, is 12.2 mₑ. At the edge's own wavevector, the next band lies 0.12 eV lower. Among the states within 0.1 eV of the edge, that vertical distance falls to zero."]}, "run_times": {"this_property": ["r²SCAN single point with band energies, 5 runs (22 atoms, 48 k-points): from 8 s (bands at 38 k-points) to 23 s (bands at 320 k-points) on 16 vCPUs (AMD EPYC), summing to 75 s.", "r²SCAN single point with band energies (22 atoms, 48 k-points, bands at 1 k-point): 9 s on 4 vCPUs (AMD EPYC).", "BoltzTraP2, band interpolation and Boltzmann transport (22 atoms, 13 bands, 360 irreducible k-points): 9 s on 4 vCPUs (AMD EPYC).", "Together these used 21 vCPU-minutes."]}}